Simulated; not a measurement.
{"formula": "Mn3AsO8", "space_group": "P6_3mc", "property": "lattice thermal conductivity", "of": {"temperature_K": 300}, "method": {"name": "harmonic phonons by finite displacements in r²SCAN+U", "program": "Our DFT code for the forces and phonopy 4.13 for the interpolation, with our own scripts for the force constants and sums", "known_error": "In our tests of r²SCAN, 11 of 136 crystals with a measured structure had an imaginary mode, and in 7 crystals whose lowest mode was at 20i to 73i cm⁻¹, VASP's lay within 9 cm⁻¹ of it."}, "notes": ["The electrons are smeared by 0.15 eV, which weakens any anomaly that comes from the Fermi surface.", "r²SCAN can invent an imaginary mode in a magnetic metal: in our test it gave a stable ferromagnet (hcp Co) a large one, in two programs.", "The k-points can move a metal's low modes far: in our tests a denser mesh raised one by half in one metal, and made a large imaginary one real in another.", "The remaining notes are on the crystal's structure and ground state.", "r²SCAN+U can choose the wrong magnetic order, or give one to a crystal that really has none."], "caution": "Some of these results are doubtful; see the notes after them.", "structure": {"cell": {"a": 5.759, "c": 8.651}, "sites": [["Mn", "6c", 0.1684, 0.8316, 0], ["As", "2b", "1/3", "2/3", 0.2794], ["O", "2a", 0, 0, 0.0987], ["O", "2b", "1/3", "2/3", 0.894], ["O", "6c", 0.1765, 0.8235, 0.3873], ["O", "6c", 0.4769, 0.5231, 0.1394]], "relaxed_in": "r²SCAN+U (U = 1.7 eV on Mn)", "starting_structure": "a calculated one from the Alexandria database"}, "values": {"conductivity_W_per_m_K": null}, "ground_state": {"method": "r²SCAN+U", "program": "our DFT code", "energy_above_hull_meV_per_atom": 98, "magnetic_order": "ferromagnetic"}, "notes_on_the_results": {"notes": ["No conductivity was calculated, since the Boltzmann equation needs every phonon to be real.", "The imaginary modes weren't calculated again with more k-points, although too few can make one where the bands are steep.", "There are imaginary modes at 4 of the 4 wavevectors that were calculated. The lowest calculated mode is 412i cm⁻¹ at M. It has 89% of its kinetic energy on O and 11% on Mn, and moves the atoms mostly perpendicular to c. O moves furthest. So the crystal, as calculated, would distort at 0 K.", "The remaining notes are on the crystal's structure and ground state.", "The ground state's Fermi level lies about 0.5 eV above a gap of about 1.3 eV, with 2 electrons between them for every 24 atoms.", "The crystal comes out as a metal with its U, which suits insulators: a U favours moments, and an order of charges or orbitals that would open a gap can be missed."]}, "run_times": {"this_property": ["Our DFT code, r²SCAN+U single point, 70 runs (spin-polarised): from 46 s (24 atoms, 288 k-points) to 9.6 min (48 atoms, 144 k-points) on 16 vCPUs, summing to 4.6 h.", "phonopy, phonon spectrum and thermal properties from given force constants (24 atoms): 3 s on 4 vCPUs (AMD EPYC).", "phonopy, phonon density of states from given force constants (24 atoms): 2 s on 4 vCPUs (AMD EPYC).", "Together these used 74 vCPU-hours."]}}